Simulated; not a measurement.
{"formula": "MgHfZr2C", "space_group": "P4/mmm", "property": "orbital make-up of the electronic states", "method": {"name": "r²SCAN, with Löwdin's projections of the states", "program": "our DFT code", "known_error": "In our tests on 61 crystals, our DFT code and VASP agreed within 0.05 eV on a centre and 1 point on a share nine times in ten, but another choice of orbitals often changes a share by 10 to 60% of itself, and typically moves a centre by 0.1 eV, or by 0.3 for an early metal's d and 0.7 for a metal's p."}, "notes": ["Our DFT code projects the states on free atoms' orbitals, made orthogonal by Löwdin's method, and our own script averages over energy, so counts and shares are approximate.", "A shell's centre is the mean energy of the middle 80% of its filled states, over all its element's atoms, and its marks are the means around their 10% and 90% points. Its count includes its share of the bonds, so a formally empty shell has one too.", "Energies are from the Fermi level, and states are counted down to −17 eV. A shell may have gaps between its marks, so its centre is a mean and needn't be a level. Weight in a distant band can pull a mark far out, and the centre too.", "Densities of states are of both spins, and are converged to about 5%, except beside narrow peaks and in dips. Those at the Fermi level are averaged over about 0.1 eV, so beside a steep edge they take in its tail.", "The rest of the states lies in shells that aren't named, such as most elements' outer s, or in no orbital, as between the atoms. Most metals' empty p shells aren't projected on, so their neighbours' counts and shares take in part of that weight.", "These states are calculated without spin–orbit coupling, which would split Hf 5d."], "structure": {"cell": {"a": 4.599, "c": 4.518}, "sites": [["Mg", "1a", 0, 0, 0], ["Hf", "1c", 0.5, 0.5, 0], ["Zr", "2e", 0, 0.5, 0.5], ["C", "1d", 0.5, 0.5, 0.5]], "relaxed_in": "r²SCAN", "starting_structure": "a calculated one from the Alexandria database"}, "values": {"filled_shells": {"Hf 5d": {"electrons_per_atom": 3.1, "centre_eV": -1.93, "lower_mark_eV": -5.6, "upper_mark_eV": -0.5}, "Zr 4d": {"electrons_per_atom": 3.1, "centre_eV": -1.83, "lower_mark_eV": -5.2, "upper_mark_eV": -0.4}, "C 2p": {"electrons_per_atom": 3.4, "centre_eV": -3.36, "lower_mark_eV": -4.9, "upper_mark_eV": -1.7}}, "states_at_the_fermi_level_per_eV_per_atom": 0.45, "mean_states_per_eV_per_atom_in_ranges_from_the_fermi_level": {"−1.5 to 0 eV": 0.8, "−0.3 to 0 eV": 0.45, "0 to 0.3 eV": 0.45, "0 to 1.5 eV": 0.76}, "shares_at_the_fermi_level_percent": {"Zr 4d": 62, "Hf 5d": 31, "C 2p": 3, "the rest": 5}, "states_at_the_fermi_level_per_eV_per_atom_of_its_element": {"Hf 5d": 0.7, "Zr 4d": 0.69, "C 2p": 0.059}}, "ground_state": {"method": "r²SCAN", "program": "our DFT code", "energy_above_hull_meV_per_atom": 74, "magnetic_order": "none"}, "notes_on_the_results": {"notes": ["Within 1.5 eV of the Fermi level the density of states, per eV and atom and averaged over about 0.1 eV, is highest (1.48) at +1.25 eV. Within 1.5 eV of the Fermi level it is lowest (0.45) at +0.20 eV."]}, "run_times": {"this_property": ["Our DFT code, r²SCAN single point with density of states (5 atoms, 8×8×8 k-mesh, 2,940-point k-mesh for the density of states): 23 s on 4 vCPUs (AMD EPYC)."]}}